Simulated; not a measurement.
{"series": "Ions by the loss of OH from In(OH)2X, in the gas", "what_changes": "the ligand X", "about": "These values are gathered from the members' own records, and the series may have further members that aren't given here. A pair of members is compared in the methods that have both. The methods disagree on it if two put it in opposite orders, each by more than any stated margin, and it's otherwise too close to tell if one is within that margin. Signs are counted likewise. A percentage is null where the mean size is within the margin. Agreement between methods doesn't show that they're right.", "quantities": [{"quantity": "the threshold at 0 K of dissociative attachment, with the electron on what is lost, in eV", "methods_and_checks": ["A threshold is the least energy that an electron has to bring for the parts at rest, with no barrier or resonance calculated, and a negative one means that the step gives out energy. Single points in PySCF, in a triple-zeta basis with diffuse functions (quadruple zeta for CCSD(T)), on ωB97X-D3(BJ) structures, with a shared spin–orbit shift and, unless the value is vertical, zero-point energy. A member may never have been made. Each ion has the lowest form that any start reached. Other isomers weren't searched for, and may lie lower. Thresholds of attachment aren't checked against measurements."], "members": [{"member": "e⁻ + InH(OH)2 → InH(OH) + OH⁻ (X = H)", "ωB97M-V": 2.05, "PBE0-D3(BJ)": 2.01, "r²SCAN-D4": 1.97, "B2GP-PLYP-D3(BJ)": 1.99, "CCSD(T)": 2.04}, {"member": "e⁻ + InMe(OH)2 → InMe(OH) + OH⁻ (X = Me)", "ωB97M-V": 2.04, "PBE0-D3(BJ)": 2.0, "r²SCAN-D4": 1.95, "B2GP-PLYP-D3(BJ)": 1.97, "CCSD(T)": 2.03}, {"member": "e⁻ + InF(OH)2 → InF(OH) + OH⁻ (X = F)", "ωB97M-V": 1.77, "PBE0-D3(BJ)": 1.73, "r²SCAN-D4": 1.68, "B2GP-PLYP-D3(BJ)": 1.71, "CCSD(T)": 1.78}, {"member": "e⁻ + InCl(OH)2 → InCl(OH) + OH⁻ (X = Cl)", "ωB97M-V": 1.8, "PBE0-D3(BJ)": 1.76, "r²SCAN-D4": 1.72, "B2GP-PLYP-D3(BJ)": 1.73, "CCSD(T)": 1.81}, {"member": "e⁻ + In(OH)3 → In(OH)2 + OH⁻ (X = OH, hydroxo)", "ωB97M-V": 1.82, "PBE0-D3(BJ)": 1.76, "r²SCAN-D4": 1.7, "B2GP-PLYP-D3(BJ)": 1.75, "CCSD(T)": 1.83}], "agreement": {"margin": 0.05, "all methods": {"on_each_member's_sign": {"agree": 5, "disagree": 0}, "on_each_pair's_order": {"agree": 6, "disagree": 0, "too_close_to_tell": 4}}, "PBE0-D3(BJ) against ωB97M-V": {"on_each_member's_sign": {"agree": 5, "disagree": 0}, "on_each_pair's_order": {"agree": 6, "disagree": 0, "too_close_to_tell": 4}, "mean_difference": -0.044, "mean_absolute_difference_as_percent_of_the_mean_size": 2.3, "mean_absolute_difference_in_changes_between_members_as_percent_of_their_mean_size": 5.0}, "r²SCAN-D4 against ωB97M-V": {"on_each_member's_sign": {"agree": 5, "disagree": 0}, "on_each_pair's_order": {"agree": 6, "disagree": 0, "too_close_to_tell": 4}, "mean_difference": -0.092, "mean_absolute_difference_as_percent_of_the_mean_size": 4.9, "mean_absolute_difference_in_changes_between_members_as_percent_of_their_mean_size": 11.3}, "B2GP-PLYP-D3(BJ) against ωB97M-V": {"on_each_member's_sign": {"agree": 5, "disagree": 0}, "on_each_pair's_order": {"agree": 6, "disagree": 0, "too_close_to_tell": 4}, "mean_difference": -0.066, "mean_absolute_difference_as_percent_of_the_mean_size": 3.5, "mean_absolute_difference_in_changes_between_members_as_percent_of_their_mean_size": 3.8}, "CCSD(T) against ωB97M-V": {"on_each_member's_sign": {"agree": 5, "disagree": 0}, "on_each_pair's_order": {"agree": 6, "disagree": 0, "too_close_to_tell": 4}, "mean_difference": 0.002, "mean_absolute_difference_as_percent_of_the_mean_size": 0.5, "mean_absolute_difference_in_changes_between_members_as_percent_of_their_mean_size": 7.5}}}, {"quantity": "the threshold at 0 K of dissociative ionisation, in eV", "methods_and_checks": ["A threshold is the least energy that an electron has to bring for the parts at rest, with no barrier or resonance calculated, and a negative one means that the step gives out energy. Single points in PySCF, in a triple-zeta basis with diffuse functions (quadruple zeta for CCSD(T)), on ωB97X-D3(BJ) structures, with a shared spin–orbit shift and, unless the value is vertical, zero-point energy. A member may never have been made. Each ion has the lowest form that any start reached. Other isomers weren't searched for, and may lie lower. The check that follows covers only the members that are marked as within it. On 16 measured thresholds of dissociative ionisation (of halomethanes, three hydrides and three carbonyls), ωB97M-V is off by a mean of 0.25 eV (2.1%), which passes the limit of 3% that was set beforehand, as do its trends."], "members": [{"member": "e⁻ + InH(OH)2 → InH(OH)⁺ + OH + 2 e⁻ (X = H)", "ωB97M-V": 10.83, "PBE0-D3(BJ)": 10.71, "r²SCAN-D4": 10.8, "B2GP-PLYP-D3(BJ)": 10.82, "CCSD(T)": 10.93}, {"member": "e⁻ + InMe(OH)2 → InMe(OH)⁺ + OH + 2 e⁻ (X = Me)", "ωB97M-V": 10.4, "PBE0-D3(BJ)": 10.24, "r²SCAN-D4": 10.33, "B2GP-PLYP-D3(BJ)": 10.36, "CCSD(T)": 10.5}, {"member": "e⁻ + InF(OH)2 → InF(OH)⁺ + OH + 2 e⁻ (X = F)", "ωB97M-V": 11.79, "PBE0-D3(BJ)": 11.66, "r²SCAN-D4": 11.72, "B2GP-PLYP-D3(BJ)": 11.8, "CCSD(T)": 11.89}, {"member": "e⁻ + InCl(OH)2 → InCl(OH)⁺ + OH + 2 e⁻ (X = Cl)", "ωB97M-V": 11.41, "PBE0-D3(BJ)": 11.28, "r²SCAN-D4": 11.37, "B2GP-PLYP-D3(BJ)": 11.4, "CCSD(T)": 11.51}, {"member": "e⁻ + In(OH)3 → In(OH)2⁺ + OH + 2 e⁻ (X = OH, hydroxo)", "ωB97M-V": 11.21, "PBE0-D3(BJ)": 11.06, "r²SCAN-D4": 11.12, "B2GP-PLYP-D3(BJ)": 11.2, "CCSD(T)": 11.32}], "agreement": {"margin": 0.05, "all methods": {"on_each_member's_sign": {"agree": 5, "disagree": 0}, "on_each_pair's_order": {"agree": 10, "disagree": 0}}, "PBE0-D3(BJ) against ωB97M-V": {"on_each_member's_sign": {"agree": 5, "disagree": 0}, "on_each_pair's_order": {"agree": 10, "disagree": 0}, "mean_difference": -0.138, "mean_absolute_difference_as_percent_of_the_mean_size": 1.2, "mean_absolute_difference_in_changes_between_members_as_percent_of_their_mean_size": 3.0}, "r²SCAN-D4 against ωB97M-V": {"on_each_member's_sign": {"agree": 5, "disagree": 0}, "on_each_pair's_order": {"agree": 10, "disagree": 0}, "mean_difference": -0.06, "mean_absolute_difference_as_percent_of_the_mean_size": 0.5, "mean_absolute_difference_in_changes_between_members_as_percent_of_their_mean_size": 4.5}, "B2GP-PLYP-D3(BJ) against ωB97M-V": {"on_each_member's_sign": {"agree": 5, "disagree": 0}, "on_each_pair's_order": {"agree": 10, "disagree": 0}, "mean_difference": -0.012, "mean_absolute_difference_as_percent_of_the_mean_size": 0.1, "mean_absolute_difference_in_changes_between_members_as_percent_of_their_mean_size": 3.0}, "CCSD(T) against ωB97M-V": {"on_each_member's_sign": {"agree": 5, "disagree": 0}, "on_each_pair's_order": {"agree": 10, "disagree": 0}, "mean_difference": 0.102, "mean_absolute_difference_as_percent_of_the_mean_size": 0.9, "mean_absolute_difference_in_changes_between_members_as_percent_of_their_mean_size": 0.6}}}, {"quantity": "the threshold at 0 K of dissociative attachment, with the electron on what remains, in eV", "methods_and_checks": ["A threshold is the least energy that an electron has to bring for the parts at rest, with no barrier or resonance calculated, and a negative one means that the step gives out energy. Single points in PySCF, in a triple-zeta basis with diffuse functions (quadruple zeta for CCSD(T)), on ωB97X-D3(BJ) structures, with a shared spin–orbit shift and, unless the value is vertical, zero-point energy. A member may never have been made. Each ion has the lowest form that any start reached. Other isomers weren't searched for, and may lie lower. Thresholds of attachment aren't checked against measurements."], "members": [{"member": "e⁻ + InH(OH)2 → InH(OH)⁻ + OH (X = H)", "ωB97M-V": 2.03, "PBE0-D3(BJ)": 1.95, "r²SCAN-D4": 1.96, "B2GP-PLYP-D3(BJ)": 2.03, "CCSD(T)": 2.05}, {"member": "e⁻ + InMe(OH)2 → InMe(OH)⁻ + OH (X = Me)", "ωB97M-V": 2.1, "PBE0-D3(BJ)": 2.03, "r²SCAN-D4": 2.03, "B2GP-PLYP-D3(BJ)": 2.07, "CCSD(T)": 2.1}, {"member": "e⁻ + InF(OH)2 → InF(OH)⁻ + OH (X = F)", "ωB97M-V": 0.67, "PBE0-D3(BJ)": 0.63, "r²SCAN-D4": 0.63, "B2GP-PLYP-D3(BJ)": 0.62, "CCSD(T)": 0.71}, {"member": "e⁻ + InCl(OH)2 → InCl(OH)⁻ + OH (X = Cl)", "ωB97M-V": 0.56, "PBE0-D3(BJ)": 0.51, "r²SCAN-D4": 0.53, "B2GP-PLYP-D3(BJ)": 0.5, "CCSD(T)": 0.59}, {"member": "e⁻ + In(OH)3 → In(OH)2⁻ + OH (X = OH, hydroxo)", "ωB97M-V": 1.12, "PBE0-D3(BJ)": 1.07, "r²SCAN-D4": 1.05, "B2GP-PLYP-D3(BJ)": 1.07, "CCSD(T)": 1.14}], "agreement": {"margin": 0.05, "all methods": {"on_each_member's_sign": {"agree": 5, "disagree": 0}, "on_each_pair's_order": {"agree": 9, "disagree": 0, "too_close_to_tell": 1}}, "PBE0-D3(BJ) against ωB97M-V": {"on_each_member's_sign": {"agree": 5, "disagree": 0}, "on_each_pair's_order": {"agree": 10, "disagree": 0}, "mean_difference": -0.058, "mean_absolute_difference_as_percent_of_the_mean_size": 4.5, "mean_absolute_difference_in_changes_between_members_as_percent_of_their_mean_size": 2.3}, "r²SCAN-D4 against ωB97M-V": {"on_each_member's_sign": {"agree": 5, "disagree": 0}, "on_each_pair's_order": {"agree": 10, "disagree": 0}, "mean_difference": -0.056, "mean_absolute_difference_as_percent_of_the_mean_size": 4.3, "mean_absolute_difference_in_changes_between_members_as_percent_of_their_mean_size": 2.5}, "B2GP-PLYP-D3(BJ) against ωB97M-V": {"on_each_member's_sign": {"agree": 5, "disagree": 0}, "on_each_pair's_order": {"agree": 9, "disagree": 0, "too_close_to_tell": 1}, "mean_difference": -0.038, "mean_absolute_difference_as_percent_of_the_mean_size": 2.9, "mean_absolute_difference_in_changes_between_members_as_percent_of_their_mean_size": 3.2}, "CCSD(T) against ωB97M-V": {"on_each_member's_sign": {"agree": 5, "disagree": 0}, "on_each_pair's_order": {"agree": 9, "disagree": 0, "too_close_to_tell": 1}, "mean_difference": 0.022, "mean_absolute_difference_as_percent_of_the_mean_size": 1.7, "mean_absolute_difference_in_changes_between_members_as_percent_of_their_mean_size": 2.0}}}]}